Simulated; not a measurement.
{"formula": "BiCuHfS4", "space_group": "Imma", "property": "orbital make-up of the electronic states", "method": {"name": "r²SCAN, with Löwdin's projections of the states", "program": "our DFT code", "known_error": "In our tests on 61 crystals, our DFT code and VASP agreed within 0.05 eV on a centre and 1 point on a share nine times in ten, but another choice of orbitals often changes a share by 10 to 60% of itself, and typically moves a centre by 0.1 eV, or by 0.3 for an early metal's d and 0.7 for a metal's p."}, "notes": ["Our DFT code projects the states on free atoms' orbitals, made orthogonal by Löwdin's method, and our own script averages over energy, so counts and shares are approximate.", "A shell's centre is the mean energy of the middle 80% of its filled states, over all its element's atoms, and its marks are the means around their 10% and 90% points. Its count includes its share of the bonds, so a formally empty shell has one too.", "Energies are from the valence-band top, and states are counted down to −12 eV, or −17 for Bi 6s, Bi 6p, Hf 5d and S 3p. A shell may have gaps between its marks, so its centre is a mean and needn't be a level. Weight in a distant band can pull a mark far out, and the centre too.", "The shares of the highest filled and the lowest empty state are means over any states that are degenerate with them. Those within 0.3 eV can differ, since a flatter band nearby can outweigh that state.", "The rest of the states lies in shells that aren't named, such as most elements' outer s, or in no orbital, as between the atoms. Most metals' empty p shells aren't projected on, so their neighbours' counts and shares take in part of that weight.", "These states are calculated without spin–orbit coupling, which would split Bi 6p and Hf 5d.", "The remaining notes are on the crystal's structure and ground state.", "r²SCAN puts Cu's and Ag's filled d levels too high, so such a compound's gap is typically 0.6 to 1.1 eV too narrow, and can close."], "values": {"filled_shells": {"Bi 6s": {"electrons_per_atom": 2.0, "centre_eV": -10.14, "lower_mark_eV": -14.4, "upper_mark_eV": -1.8}, "Bi 6p": {"electrons_per_atom": 2.1, "centre_eV": null, "lower_mark_eV": null, "upper_mark_eV": -2.1}, "Cu 3d": {"electrons_per_atom": 9.8, "centre_eV": -1.47, "lower_mark_eV": -3.3, "upper_mark_eV": -0.6}, "Hf 5d": {"electrons_per_atom": 2.6, "centre_eV": null, "lower_mark_eV": null, "upper_mark_eV": -0.9}, "S 3p": {"electrons_per_atom": 4.7, "centre_eV": -3.32, "lower_mark_eV": -5.2, "upper_mark_eV": -1.0}}, "shares_within_0.3_eV_of_the_valence_band_top_percent": {"S 3p": 53, "Cu 3d": 29, "Bi 6s": 8, "Hf 5d": 7, "Bi 6p": 1, "the rest": 3}, "shares_within_0.3_eV_of_the_conduction_band_bottom_percent": {"Hf 5d": 70, "S 3p": 11, "Cu 3d": 3, "the rest": 16}, "shares_of_the_highest_filled_state_percent": {"S 3p": 63, "Cu 3d": 24, "Bi 6s": 11, "the rest": 1}, "shares_of_the_lowest_empty_state_percent": {"Hf 5d": 70, "S 3p": 6, "Cu 3d": 3, "the rest": 21}}, "structure": {"cell": {"a": 7.492, "b": 7.591, "c": 10.902}, "sites": [["Bi", "4a", 0, 0, 0], ["Cu", "4e", 0, 0.25, 0.6212], ["Hf", "4c", 0.25, 0.25, 0.25], ["S", "8h", 0, 0.0139, 0.2553], ["S", "8i", 0.2324, 0.25, 0.4825]], "relaxed_in": "r²SCAN", "starting_structure": "a calculated one from the Alexandria database"}, "ground_state": {"method": "r²SCAN", "program": "our DFT code", "energy_above_hull_meV_per_atom": 23, "magnetic_order": "none"}, "notes_on_the_results": {"notes": ["Part of Bi 6p lies far down, among the s bands, which pull its lower mark down to −13.2 eV, and can pull its centre too, which comes out at −5.30 eV, so neither is given as a value.", "Part of Hf 5d lies far down, among the s bands, which pull its lower mark down to −12.3 eV, and can pull its centre too, which comes out at −4.29 eV, so neither is given as a value."]}, "run_times": {"this_property": ["Our DFT code, r²SCAN single point with density of states (14 atoms, 6×6×6 k-mesh, 10×10×10 k-mesh for the density of states): 34 s on 16 vCPUs (AMD EPYC)."]}}